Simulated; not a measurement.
{"formula": "GaGeSb", "space_group": "R-3m", "property": "Mössbauer parameters", "of": {"nucleus": "121Sb"}, "method": {"name": "r²SCAN+rVV10", "program": "dft", "known_error": "In our tests its isomer shifts missed 16 measured ones by 0.5 mm/s on average, and its quadrupole couplings missed 83 measured ones of various elements, three of them Sb's, by 10% in the median."}, "notes": ["The parameters are for atoms at rest. Velocities are for the γ ray of 37.13 keV. The coupling is eQVzz, for the ground level's tabulated quadrupole moment Q of −543 mb (Stone, IAEA, INDC(NDS)-0833, 2021).", "The isomer shift is against InSb, from the density at the nucleus by a straight line that is fitted to the measured shifts of 16 sites. In our tests that line put InSb itself at +0.47 mm/s, and not at zero. How well it ranks similar crystals hasn't been tested.", "Spin–orbit coupling is left out, which can move the gradients at and beside Sb. In our tests it moved some heavy elements' by next to nothing, and Bi's in Bi₂Se₃ by over half."], "structure": {"cell": {"a": 4.202, "c": 31.286}, "sites": [["Ga", "6c", 0, 0, 0.039], ["Ge", "6c", 0, 0, 0.1785], ["Sb", "6c", 0, 0, 0.2632]], "relaxed_in": "r²SCAN+rVV10", "starting_structure": "a calculated one from the Alexandria database"}, "values": {"sites": {"Sb": {"isomer_shift_mm_per_s": 0.64, "quadrupole_coupling_mm_per_s": -9.08, "Vzz_1e21_V_per_m2": 20.7, "asymmetry": 0, "Vzz_axis": "along c (towards a neighbouring Ge)"}}}, "ground_state": {"method": "r²SCAN+rVV10", "program": "dft", "energy_above_hull_meV_per_atom": 94, "magnetic_order": "none"}, "notes_on_the_results": {"notes": ["By Löwdin's projections, Sb's valence shell holds 1.42 s and 3.30 p electrons, of which the p orbital along the axis of Vzz holds 0.98 electrons, and the two across it 1.16 each on average. These counts move charge from anions to cations, so they compare only between sites with like neighbours, and to about 0.03 electron. In our tests an imbalance of under 0.2 electron followed the gradient poorly. In a few test crystals an s electron was worth about −19 mm/s of shift, and a p electron +1."]}, "run_times": {"this_property": ["r²SCAN+rVV10 single point with electric field gradients, 2 runs (6 atoms): 9 s (1,250 k-points) and 13 s (2,646 k-points) on 16 vCPUs (AMD EPYC).", "r²SCAN+rVV10 single point (6 atoms, 722 k-points): 28 s on 4 vCPUs (AMD EPYC).", "Together these used 7.7 vCPU-minutes."]}}